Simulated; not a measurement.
{"formula": "Bi2O2(TeO3)", "space_group": "Aem2", "property": "point defect", "of": {"defect": "interstitial Bi"}, "method": {"name": "DD-RSH-CAM supercell at one k-point, with the atoms held where r²SCAN+rVV10 left them after a search in PBEsol, and corrected for its size", "program": "VASP 6.6.1, with our DFT code for the band gap and the permittivities, and pydefect 0.10.1 for the correction", "known_error": "This sort of defect wasn't checked systematically, but donors' levels deeper than 0.1 eV were 0.4 eV from measured ones on average, and anion vacancies' 0.2 eV."}, "notes": ["Charges from +5 to +1 were calculated, in a supercell of 96 atoms whose images lie 11.5 Å apart. There, at one mean-value k-point, away from Γ, VASP relaxed 19 defect structures with PBEsol, and then, with r²SCAN+rVV10, the best at each charge that the defect held. A relaxation stops, often at its first step in the second functional, once it is predicted to gain under 4 meV more in the first or 8 meV in the second, and that gain is counted. One that runs out of steps may have up to 50 meV left. The size correction (after Kumagai and Oba) uses a static permittivity of 17 to 51 by axis.", "VASP then ran DD-RSH-CAM on four of the defect's structures and on the perfect cell, with the atoms held. Those are the states that were stable in r²SCAN or might become so, and the hybrid hasn't tested any other charge. The valence-band top is the perfect cell's highest level, moved by r²SCAN's step from its k-point to the true top, and the gap of 3.8 eV is DD-RSH-CAM's by our DFT code. These values leave out spin–orbit coupling, which narrows the ground state's gap by 0.07 eV. DD-RSH-CAM's share of exact exchange falls from 100% at short range to 19% at long range, which is the inverse of the crystal's electronic permittivity, and is half way between at 0.4 Å.", "In our tests on nine oxides of Zn, Cd or main-group metals, DD-RSH-CAM's gap was always wider than the measured one, by 0.7 eV on average. So this gap may be too wide, and levels may lie nearer one edge or both than is given.", "The remaining notes are on the crystal's structure and ground state.", "Without spin–orbit coupling, a wide gap in r²SCAN+rVV10 of an oxide of Bi is typically within about 10% of the measured edge of absorption."], "caution": "Some of these results are doubtful; see the notes after them.", "structure": {"cell": {"a": 11.542, "b": 16.442, "c": 5.497}, "sites": [["Bi", "4c", 0.1208, 0.25, 0], ["Bi", "4c", 0.3763, 0.25, 0.4822], ["Bi", "8d", 0.1088, 0.085, 0.4682], ["Te", "8d", 0.3685, 0.0797, 0.9602], ["O", "4a", 0, 0, 0.2671], ["O", "4c", 0.2095, 0.25, 0.3492], ["O", "8d", 0.0186, 0.1606, 0.1884], ["O", "8d", 0.2349, 0.0454, 0.1216], ["O", "8d", 0.2965, 0.1593, 0.7682], ["O", "8d", 0.4336, 0.1449, 0.2061]], "relaxed_in": "r²SCAN+rVV10", "starting_structure": "a measured one from the Crystallography Open Database"}, "values": {"host_band_gap_eV": 3.78, "stable_charges": null, "transition_levels": [{"charges": "+5/+3", "above_valence_band_eV": null, "below_conduction_band_eV": null}, {"charges": "+3/+1", "above_valence_band_eV": null, "below_conduction_band_eV": null}, {"charges": "+1/0", "above_valence_band_eV": null, "below_conduction_band_eV": null}]}, "ground_state": {"method": "r²SCAN+rVV10", "program": "our DFT code", "energy_above_hull_meV_per_atom": 0, "magnetic_order": "none"}, "notes_on_the_results": {"notes": ["The study in r²SCAN has these doubts. At a charge of +5, but for the move of the valence-band top to HSE06's, holes are bound hardly more deeply than in the perfect crystal, if at all, and may lie on the host. So that charge isn't counted. Whether a charge more positive than +3 is stable isn't known, since that turns on an energy that this method can't give. No charge more negative than +1 was calculated. The defect may rearrange again to take more carriers, so which of those are stable isn't known. The hybrid ran only on its structures, so a level beside a charge of +5 and 0 isn't settled here either.", "As the Fermi level rises through the gap, the defect's charge seems to go from +5 to +3, then +1, then 0. (+5/+3) isn't settled: at a charge of +4, the search for a trapped electron found only one that has at most a quarter of its orbital on any one atom, and whose depth this method can't give. Such a carrier can still be a small polaron that one atom shares with its neighbours. By r²SCAN or r²SCAN+rVV10, with the self-interaction taken out, most that we examined had over two thirds of their orbital on seven atoms. Whatever that state's energy, the charges +5 and +3 cross 1.26 eV above the valence-band top and 2.52 eV below the conduction-band bottom. The charge of +3 may not be stable at all, since the state at a charge of +4 may lie lower. (+3/+1) isn't settled, and came out 2.43 eV above the valence-band top and 1.35 eV below the conduction-band bottom. It takes more than one electron at once (negative U), and there the charge +2 lies 0.97 eV higher. (+1/0) isn't settled: at a charge of 0, its electron might trap itself in so polar a crystal, and no distortion that would trap it was calculated. It isn't known whether the defect can turn negative.", "Counting from the valence-band top, the study from r²SCAN+rVV10's energies, in HSE06's gap of 3.1 eV, has (+5/+3) unsettled at 0.66 eV; (+3/+1) at 1.81 eV; (+1/0) not settled. That puts (+3/+1) 1.33 eV below HSE06's conduction-band bottom. Not all of that study's levels are settled.", "At a charge of +3, it has 5 O at 2.18 to 2.50 Å, and 2 Bi atoms have moved 0.7 Å away from it. At a charge of +1, it has 3 O at 2.10 to 2.37 Å, and one O atom has moved 1.8 Å off its site. At a charge of +5, it has 5 O at 2.21 to 2.59 Å, and one Te atom has moved 2.0 Å away from it.", "At a charge of +5, DD-RSH-CAM leaves a force of 2.1 eV/Å, net of any in the perfect cell, on an atom, so that state might gain up to some tenths of an eV by relaxing.", "At a charge of +5 the correction for the cell's size is 2.0 eV. It takes the charge as a point, and hasn't been tested here at so high a charge, so what rests on that state is less sure than usual.", "Only its likeliest places were calculated, so a lower one may have been missed. At a charge of +5 it has pushed one Te so far that it may have taken that atom's site, and left that atom as the interstitial. The two may then cost less apart. Only the nearest neighbours are listed, so longer bonds may be left out."]}, "run_times": {"this_property": ["Our DFT code, r²SCAN DFPT permittivity and Born charges with their ground state (32 atoms, 45 k-points, further k-points of its own for the field's response): 54 s on 16 vCPUs (AMD EPYC).", "Our DFT code, RPA@r²SCAN dielectric matrix at one q-point with its ground state (32 atoms, 3 k-points, 2,176 empty bands, 100 eV screening cutoff): 2.8 min on 16 vCPUs (AMD EPYC).", "Our DFT code, DD-RSH-CAM single point (32 atoms, 24 k-points): 2.2 min on 32 vCPUs (AMD EPYC).", "Our DFT code, DD-RSH-CAM's screened stand-in single point with band energies (32 atoms, 24 k-points, bands at 1 k-point): 2.9 min on 32 vCPUs (AMD EPYC).", "Our DFT code, r²SCAN single point (32 atoms, 24 k-points): 40 s on 4 vCPUs (Intel Xeon 6975P-C).", "Our DFT code, r²SCAN single point (32 atoms, 96 k-points): 19 s on 16 vCPUs (AMD EPYC).", "Our DFT code, r²SCAN single point with band energies, 3 runs (32 atoms): from 35 s (48 k-points, bands at 4 k-points) to 1.9 min (24 k-points, bands at 28 k-points) on 4 vCPUs, summing to 3.4 min.", "Our DFT code, HSE06 single point with band energies (32 atoms, 24 k-points, bands at 1 k-point): 2.4 min on 32 vCPUs (AMD EPYC).", "Our DFT code, r²SCAN DFPT Γ-point phonons, permittivity and Born charges with their ground state (32 atoms, 45 k-points, further k-points of its own for the field's response): 11 s on one H100 GPU.", "Our DFT code, r²SCAN DFPT Γ-point phonons with their ground state (32 atoms, 120 k-points): 6.2 min on 16 vCPUs (AMD EPYC).", "pydefect, finite-size charge corrections, 35 runs: 2 to 12 s each on 4 vCPUs, summing to 1.9 min.", "Its runs, timed or not, include those on the perfect crystal, and the semilocal search for the defect's structures."]}}